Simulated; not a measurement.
{"formula": "LaInTe2", "space_group": "Amm2", "property": "spin–orbit splittings at the band edges", "method": {"name": "r²SCAN with spin–orbit coupling", "program": "dft", "known_error": "In our tests on 11 semiconductors with no atom heavier than tellurium, r²SCAN's split-off energies were typically 5% under the measured ones (in Carrier and Wei, arXiv:cond-mat/0403409), while its gaps are usually too narrow, and its spin splittings have had only one test against measurement (Sakano et al., arXiv:1205.3005)."}, "notes": ["The bands, and so the gap, were made self-consistent with spin–orbit coupling, with no atom moved.", "Coordinates of k are in the reciprocal axes of the conventional cell."], "caution": "The crystal's structure or ground state is in some doubt; see the notes after the results.", "structure": {"cell": {"a": 4.653, "b": 4.427, "c": 12.048}, "sites": [["La", "2a", 0, 0, 0], ["In", "2b", 0.5, 0, 0.1981], ["Te", "2a", 0, 0, 0.7104], ["Te", "2b", 0.5, 0, 0.4344]], "relaxed_in": "r²SCAN+rVV10", "starting_structure": "a calculated one from the Alexandria database"}, "values": {"r²SCAN_gap_without_the_coupling_eV": 0.31, "r²SCAN_gap_with_the_coupling_eV": 0.29, "valence_top_at": "near k = (0.48, 0, 0.88)", "conduction_bottom_at": "zone-boundary point k = (0, 0.5, 0.5)", "valence_spin_splitting_meV": 42, "valence_spin_splitting_coefficient_α_eV_Å": 0.78, "conduction_spin_splitting_meV": 0, "conduction_spin_splitting_coefficient_α_eV_Å": 0.42}, "ground_state": {"method": "r²SCAN+rVV10", "program": "dft", "energy_above_hull_meV_per_atom": 0, "magnetic_order": "none"}, "notes_on_the_results": {"notes": ["Without the coupling, neither edge is a threefold level that lies clear of the other bands, so no split-off energy is given.", "Spins at the valence edge: the band's two branches lie 42 meV apart. The edge lies 0.071 Å⁻¹ from the zone-boundary point k = (0.5, 0, 1), where time reversal makes them meet, and 11 meV higher than the band there. Near that point they part by 2αk, with a linear coefficient α of 0.78 eV Å along [1 0 0], 0.42 along [0 1 0], and next to nothing at right angles to both. The edge's offset is partly in a direction with less splitting, and parts the levels only as 0.028 Å⁻¹ would at the largest α. The spins circle round the point at right angles to k, in Rashba's pattern. Their component along any one axis makes up at most 78% of their squared length, with each direction of k weighted by its splitting squared. Rashba's pattern makes up 91% of the spins' squared length, with the same weights.", "Spins at the conduction edge: the band's two branches lie within 1 meV of each other. Near the zone-boundary point k = (0, 0.5, 0.5) they part by 2αk, with a linear coefficient α of 0.42 eV Å along [1 0 0] and next to nothing across it. The spins keep mostly to one axis, roughly along [0 0 1]. Their component along it makes up 99% of their squared length, with each direction of k weighted by its splitting squared. Rashba's pattern makes up 41% of the spins' squared length, with the same weights.", "The remaining notes are on the crystal's structure and ground state.", "In r²SCAN+rVV10, a gap as narrow as this crystal's is often half the real one, or less."]}, "run_times": {"this_property": ["r²SCAN single point, 2 runs (4 atoms): 7 s (72 k-points) and 12 s (324 k-points) on 4 vCPUs (AMD EPYC).", "r²SCAN single point with band energies, 4 runs (4 atoms, 200 k-points): from 8 s (bands at 7 k-points) to 20 s (bands at 192 k-points) on 4 vCPUs (AMD EPYC), summing to 48 s.", "r²SCAN+SOC single point with band energies (4 atoms, 120 k-points, with a search for the band edges over many further k-points): 13 s on 16 vCPUs (AMD EPYC).", "Together these used 7.9 vCPU-minutes."]}}